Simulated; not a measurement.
{"formula": "CsNpTe2", "space_group": "R-3m", "property": "effective masses", "method": {"name": "r²SCAN+rVV10 without spin–orbit coupling or phonons, as the bare bands' conductivity masses, averaged over each edge's carriers at 300 K", "program": "The DFT code and BoltzTraP2 26.3.1", "known_error": "We have no test on magnets or on f bands, whose masses depend strongly on the functional."}, "notes": ["A carrier's mass is the harmonic mean over directions.", "The distance to the next band is the least at one k-point, among the states within 0.1 eV of the edge.", "The masses are averaged over magnetic domains.", "A density-of-states mass is that of one band with both spins which would hold as many carriers.", "The moments are held in their order, which a real crystal may have lost at 300 K. Another order, even of nearly the same energy, can halve or double a heavy mass.", "In reality an actinide's 5f bands are much changed by spin–orbit coupling and by correlation, which are left out, so the figures for any edge that is made of them are only a rough guide.", "Coordinates of k are in the reciprocal axes of the conventional cell.", "The remaining notes are on the crystal's structure and ground state.", "A partly filled 5f shell has several states in r²SCAN, and a calculation can end in one that is up to 0.1 eV per atom above the lowest, with another gap and another ranking of the magnetic orders.", "The ground state's moments on neptunium are the spins alone, without the orbital moments that spin–orbit coupling brings. The real moments on neptunium, and their order, may be quite different, or they may vanish.", "The ground state's two gaps alone don't show whether spin–orbit coupling has inverted the bands.", "With moments on an open 5f shell, the gap in r²SCAN+rVV10 was typically one to two thirds of HSE06's in our tests, both without spin–orbit coupling, which may narrow them.", "With spin–orbit coupling a gap in r²SCAN+rVV10 is usually too narrow, unless the bands are inverted, so it needn't be nearer the real one than the gap without.", "r²SCAN+rVV10 can choose the wrong magnetic order, or give one to a crystal that really has none."], "caution": "Some of these results are doubtful; see the notes after them.", "structure": {"cell": {"a": 4.625, "c": 26.596}, "sites": [["Cs", "3a", 0, 0, 0], ["Np", "3b", 0, 0, 0.5], ["Te", "6c", 0, 0, 0.2318]], "relaxed_in": "r²SCAN+rVV10", "starting_structure": "a calculated one from the Alexandria database"}, "values": {"electron_mass_mₑ": 0.44, "electron_masses_by_direction_mₑ": {"in the ab plane": 0.37, "along c": 0.68}, "electron_density_of_states_mass_mₑ": 0.76, "effective_density_of_conduction_states_at_300_K_per_cm3": 1.6e+19, "conduction_bottom_at": "zone-boundary point k = (0, 0.5, 1)", "distance_to_the_next_conduction_band_of_its_spin_eV": 0.44, "distance_to_the_conduction_bottom_of_the_other_spin_eV": 0.41, "hole_mass_mₑ": 0.7, "hole_masses_by_direction_mₑ": {"in the ab plane": 0.53, "along c": 1.9}, "hole_density_of_states_mass_mₑ": 0.44, "effective_density_of_valence_states_at_300_K_per_cm3": 7.4e+18, "valence_top_at": "Γ", "distance_to_the_next_valence_band_of_its_spin_eV": 0.32, "distance_to_the_valence_top_of_the_other_spin_eV": 1.12}, "ground_state": {"method": "r²SCAN+rVV10", "program": "dft", "energy_above_hull_meV_per_atom": 0, "magnetic_order": "ferromagnetic", "kind_of_order_is_decided_in_this_method": false}, "notes_on_the_results": {"notes": ["Spin–orbit coupling, which is left out, takes much of r²SCAN+rVV10's gap, so the real masses may be far from these, and even several times lighter.", "The gap of these bands, 0.64 eV, is well under HSE06's, 1.25, so their edges may be other states than the real ones, or have other shapes.", "The remaining notes are on the crystal's structure and ground state.", "A distortion to a lower symmetry strains the crystal by up to 0.3%, which is averaged out in the structure that is given.", "Its orders lie further apart than couplings of spins could put them, mostly by their fillings of the 5f orbitals, so the order is in doubt."]}, "run_times": {"this_property": ["r²SCAN+rVV10 single point with band energies, 5 runs (4 atoms, 256 k-points, spin-polarised): from 45 s (bands at 261 k-points) to 82 s (bands at 320 k-points) on 16 vCPUs (Intel Xeon), summing to 5.3 min.", "BoltzTraP2, band interpolation and Boltzmann transport (4 atoms, 4 bands, 608 irreducible k-points): 7 s on 4 vCPUs (Intel Xeon).", "Together these used 86 vCPU-minutes."]}}